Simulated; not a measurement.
{"step": "H2* + Cl* → HCl* + H*", "face": "Al₃Ta(110)", "about": "Part of a network of reactions for the thermal atomic layer deposition of Al3Ta on itself. The slab was cut from the crystal at rev-vdW-DF2's lattice (a = 3.846, c = 8.550 Å), and is 8.1 Å thick, with its lowest 57% of atoms held and Al outermost. In rev-vdW-DF2 it had the lowest surface energy of 23 endings of 9 low-index faces that aren't polar, each in its smallest cell, at chemical potentials midway between those of the film's equilibria with its two neighbouring solids. In rev-vdW-DF2's tests of this slab with Cl, CO and an adatom, a finer k-mesh than the energies' moved an energy of adsorption by up to 0.01 eV (0.7%), a wider cell (where the site was the same) by 0.01 eV (0.6%), and more held layers by 0.04 eV (2.3%), where the percentages are of those energies' mean size.", "method": "Plane-wave PAW DFT in our DFT code. rev-vdW-DF2 made the structures and vibrations, from starts that learned potentials proposed, and r²SCAN+rVV10, optB88-vdW and RPBE are single points on those structures. optB88-vdW is close kin to rev-vdW-DF2, so their agreement shows little, and RPBE has no dispersion, so it binds large fragments too weakly. A star marks what is adsorbed. Each fragment is alone in its cell on a clean face, where a film that grows is crowded and rough. Energies are electronic, with no zero-point energy unless they say so. The slab is Al66Ta18, with its lowest 48 atoms held, in a cell of 1.40 nm² by 25 Å, with a dipole correction. Its k-mesh is 2×2 shifted for structures and 3×3 for energies, which are extrapolated from a Gaussian smearing of 0.2 eV. Each energy had a search for lower electronic states. rev-vdW-DF2's also tested for a magnet, and the other methods have spin only where it found one. Wavenumbers are with the slab held still, so by the reduced mass the stretch of a bond to one of its atoms is too low, by up to about half where that atom is much the lighter. Reactants and products are each at their lowest found, and apart, from runs that aren't among those timed here. For a metal complex that any cycle doses, a whole silane, H2, O2, O3 and N2O, that is only among the forms in which it lands from the gas. Atoms count as bonded within 1.22 times the sum of their covalent radii plus 0.1 Å, and hollows of different stacking aren't told apart.", "search": "The learned potential PET-MAD began 18 scans and 40 guesses with the bonds half made, and refined the lowest, which it also tried at 24 other places. Another learned potential climbed from 32 copies of the lowest tops. DFT tried 3 of the lowest paths, and a lower one may exist. Moves between sites and conformers are taken to be faster than the step. One calculator jumped between all these structures, which is the likely cause of any warning on its trajectory's energy.", "known_errors": ["Against 15 barriers of small molecules on Ru, Rh, Ir and NiAl, derived from measurements (three are those of functionals that match molecular beams, one of them RPBE), the mean absolute error was 0.41 eV (46% of the mean size) in rev-vdW-DF2, 0.50 (55%) in r²SCAN+rVV10, 0.35 (39%) in optB88-vdW and 0.16 (18%) in RPBE. On average rev-vdW-DF2 put the 7 from the gas 0.56 eV (77%) too low, the 5 splittings on the surface 0.29 eV (31%) too low and the 3 recombinations 0.28 eV (22%) too high. In rev-vdW-DF2, 29 differences between them of over 0.2 eV (0.87 on average) were 58% off, and 86% had the right sign. So rev-vdW-DF2 missed our pass mark (0.2 eV and 25%, with differences under 50% off and 85% right in sign). RPBE met it. Trends between faces are barely tested. No measured case had a halogen, a precursor or a large ligand, or was on Mo or a silicide.", "A random 162 steps were searched again on PET-MAD alone, about three times as hard and from another seed. In rev-vdW-DF2 its top was over 0.1 eV lower (about 14% of a typical barrier) in 24, and that much higher in 11. Only 10 of the lower ones were converged saddles that lead to the products, and those were at most 0.5 eV lower.", "As a test of the program alone, VASP made r²SCAN+rVV10 single points on the same structures for 1099 steps of smaller fragments without spin. Its barriers differed from our DFT code's by a mean 0.004 eV (0.6% of their mean size), and by at most 0.03."], "outcome": "The top is a saddle that was converged on DFT's forces, with a negative curvature along its mode. DFT relaxations from its two sides gave the structures before and after it. Those could stop at 0.05 eV/Å, so either may be a shelf and no true minimum.", "top_above_the_reactants_eV": {"rev-vdW-DF2": 1.44, "r²SCAN+rVV10": 1.48, "optB88-vdW": 1.5, "RPBE": 1.46, "range": "0.06 eV, 4% of their mean size (0.06 eV without RPBE)"}, "reaction_energy_eV": {"rev-vdW-DF2": 1.46, "r²SCAN+rVV10": 1.48, "optB88-vdW": 1.51, "RPBE": 1.42, "range": "0.09 eV, 6% of their mean size (0.05 eV without RPBE)", "signs": "agree"}, "rates": {"about": "By transition-state theory, at kT/h over the highest in free energy of the top and the two sides, with no tunnelling, diffusion or count of equivalent paths. Where two fragments meet, a constant is per site, and is to be multiplied by both coverages. The adsorbate's atoms vibrate harmonically on a rigid slab, with imaginary modes and those under 50 cm⁻¹ raised to that, which understates the entropy of what is loosely bound.", "°C": [200, 300, 400], "forward": {"rev-vdW-DF2_zero_point_change_to_the_top_eV": 0.0, "rev-vdW-DF2_prefactor_over_the_top_at_300_°C_per_s": "7.3e+10", "log10_rate_constant_per_s": {"rev-vdW-DF2": [-4.3, -1.8, 0.0], "r²SCAN+rVV10": [-4.7, -2.1, -0.3], "optB88-vdW": [-4.9, -2.3, -0.4], "RPBE": [-4.6, -2.0, -0.2], "range": [0.6, 0.5, 0.4], "range_without_RPBE": [0.6, 0.5, 0.4]}}, "backward": {"rev-vdW-DF2_zero_point_change_to_the_top_eV": -0.03, "rev-vdW-DF2_prefactor_over_the_top_at_300_°C_per_s": "2.0e+12", "log10_rate_constant_per_s": {"rev-vdW-DF2": [12.8, 12.7, 12.6], "r²SCAN+rVV10": [12.5, 12.5, 12.5], "optB88-vdW": [12.7, 12.6, 12.6], "RPBE": [12.1, 12.1, 12.2], "range": [0.7, 0.6, 0.4], "range_without_RPBE": [0.3, 0.2, 0.1]}}}, "in_rev-vdW-DF2": {"apart": {"H2*": "no bond to the slab", "Cl*": "Cl to 2 Al", "HCl*": "no bond to the slab", "H*": "H to 2 Al"}, "along_the_path": {"before": {"eV_against_the_top_on_the_structures_mesh": -1.35, "parting_H1–H2_Å": 0.75, "forming_H1–Cl3_Å": 3.13, "bonded": "Cl to 1 Al"}, "top": {"eV_against_the_top_on_the_structures_mesh": 0.0, "parting_H1–H2_Å": 1.5, "forming_H1–Cl3_Å": 1.35, "bonded": "H to 1 Al"}, "after": {"eV_against_the_top_on_the_structures_mesh": -0.01, "parting_H1–H2_Å": 1.61, "forming_H1–Cl3_Å": 1.33, "bonded": "H to 2 Al"}}, "at_the_top": {"bonds_to_the_slab_Å": {"H2–Al(s)": [1.76]}, "own_bonds_Å": {"H1–Cl3": 1.35}, "bader_charge_e": -0.86, "bader_charges_e": {"H1": 0.3, "H2": -0.76, "Cl3": -0.41}, "work_function_eV": {"clean": 4.01, "with_it": 4.26}, "largest_move_of_a_slab_atom_Å": 0.11, "wavenumbers_cm-1": "164i 32 64 92 499 552 648 1157 2062", "structure_Å": "H1 0.00 0.00 2.14; H2 -0.22 1.26 1.36; Cl3 0.08 -1.18 2.80; Al(s) 0.92 1.74 0.10"}}, "run_times": ["a search for a fragment's poses with the learned potential PET-MAD (86 atoms): 102 s on 16 vCPUs (AMD EPYC).", "a search for a step's saddles with the learned potential PET-MAD (87 atoms): 1,009 s on 16 vCPUs (AMD EPYC).", "rev-vdW-DF2 search for a saddle and its ends in our DFT code, with the learned potential PET-MAD choosing the steps, 2 runs (87 atoms): 203 to 833 s each on 16 vCPUs (AMD EPYC).", "rev-vdW-DF2 relaxation of a slab in our DFT code (84 atoms): 35 s on 16 vCPUs (AMD EPYC).", "rev-vdW-DF2 single point on a slab in our DFT code, with a search for lower electronic states, 3 runs (84 to 87 atoms): 18 to 635 s each on 16 vCPUs (AMD EPYC).", "r²SCAN+rVV10 single point on a slab in our DFT code, with a search for lower electronic states, 2 runs (84 to 87 atoms): 126 to 131 s each on 16 vCPUs (AMD EPYC).", "optB88-vdW single point on a slab in our DFT code, with a search for lower electronic states, 2 runs (84 to 87 atoms): 29 to 67 s each on 16 vCPUs (AMD EPYC).", "RPBE single point on a slab in our DFT code, with a search for lower electronic states, 2 runs (84 to 87 atoms): 28 to 54 s each on 16 vCPUs (AMD EPYC, Intel Xeon).", "searches for saddles and their ends with a learned potential, and not DFT (87 atoms): 8 s on one shared H100.", "rev-vdW-DF2 force constants of an adsorbate by finite differences in our DFT code (87 atoms): 232 s on 16 vCPUs (AMD EPYC)."]}